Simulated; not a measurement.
{"formula": "C10H9CdNO8", "space_group": "P-1", "property": "one free layer's structure and bands, and the energy to peel it off the crystal", "method": {"name": "r²SCAN+rVV10, with HSE06 for the gap that is marked so", "program": "dft", "known_error": "In our tests its exfoliation energies lay within the wide scatter of measurements for three crystals and 35% under the one measurement for a fourth, the gaps of 11 monolayers were on average a fifth narrower than tunnelling spectra give on a substrate (which itself narrows them), and the ionisation energies of three dichalcogenides were within 0.15 eV of the usual values on a substrate, so that with the narrow gaps their affinities came out 0.4 to 0.6 eV too large, while wide-gap BN's ionisation energy was 1.5 eV too small. Those tests were all without HSE06."}, "notes": ["Energies are for each Å² that the layer has in the crystal.", "The layers touch through hydrogen atoms and may be held by hydrogen bonds, which hold none of the crystals in our tests.", "Here k is in the reciprocal vectors of the layer's cell.", "The layer's values leave out spin–orbit coupling.", "The shortest contact between the crystal's layers is H–O.", "The layer was relaxed with about 14 Å of vacuum between its images, keeping its symmetry, and wasn't tested for distortions or unstable vibrations.", "The space group and the ground state are the bulk crystal's, as are the sizes of the errors in the later notes, though their warnings about the method hold for the layer too.", "The remaining notes are on the crystal's structure and ground state.", "The gap in r²SCAN+rVV10 is typically 20 to 30% too narrow, by our tests."], "caution": "Some of these results are doubtful; see the notes after them.", "values": {"exfoliation_energy_meV_per_Å2": null, "exfoliation_energy_without_relaxing_the_layer_meV_per_Å2": 25.6, "layer_band_gap_eV": null, "layer_spacing_in_the_crystal_Å": 10.79, "shortest_contact_between_layers_Å": 1.79}, "structure": {"free_layer": {"layer_group_in_its_standard_setting": "p-1", "cell": {"a": 4.633, "b": 10.395, "gamma": 97.47}, "columns": ["element", "x", "y", "height_Å"], "atoms": [["N", 0.9222, 0.7726, -1.883], ["N", 0.0778, 0.2274, 1.883], ["H", 0.3234, 0.9875, -6.276], ["H", 0.0317, 0.9754, -5.121], ["H", 0.7531, 0.3003, -4.745], ["H", 0.074, 0.2765, -4.448], ["H", 0.4463, 0.6218, -4.173], ["H", 0.9833, 0.9405, -3.006], ["H", 0.69, 0.924, -1.271], ["H", 0.876, 0.6024, -0.78], ["H", 0.5402, 0.7671, -0.755], ["H", 0.4598, 0.2329, 0.755], ["H", 0.124, 0.3976, 0.78], ["H", 0.31, 0.076, 1.271], ["H", 0.0167, 0.0595, 3.006], ["H", 0.5537, 0.3782, 4.173], ["H", 0.926, 0.7235, 4.448], ["H", 0.2469, 0.6997, 4.745], ["H", 0.9683, 0.0246, 5.121], ["H", 0.6766, 0.0125, 6.276], ["Cd", 0.6749, 0.2456, -2.258], ["Cd", 0.3251, 0.7544, 2.258], ["C", 0.2658, 0.972, -5.227], ["C", 0.4309, 0.0815, -4.409], ["C", 0.2239, 0.7882, -3.799], ["C", 0.2952, 0.6642, -3.532], ["C", 0.0409, 0.8433, -2.923], ["C", 0.1691, 0.5953, -2.453], ["C", 0.2391, 0.4617, -2.089], ["C", 0.9764, 0.651, -1.649], ["C", 0.7428, 0.8314, -0.894], ["C", 0.0957, 0.1486, -0.448], ["C", 0.9043, 0.8514, 0.448], ["C", 0.2572, 0.1686, 0.894], ["C", 0.0236, 0.349, 1.649], ["C", 0.761, 0.5383, 2.089], ["C", 0.8309, 0.4047, 2.453], ["C", 0.9591, 0.1567, 2.923], ["C", 0.7048, 0.3358, 3.532], ["C", 0.7761, 0.2118, 3.799], ["C", 0.5691, 0.9185, 4.409], ["C", 0.7342, 0.028, 5.227], ["O", 0.339, 0.8467, -4.91], ["O", 0.3719, 0.1932, -4.679], ["O", 0.9214, 0.3289, -4.192], ["O", 0.6132, 0.0547, -3.559], ["O", 0.4737, 0.4315, -2.543], ["O", 0.2394, 0.1333, -1.478], ["O", 0.0614, 0.3954, -1.337], ["O", 0.8244, 0.148, -0.406], ["O", 0.1757, 0.852, 0.406], ["O", 0.9386, 0.6046, 1.337], ["O", 0.7606, 0.8667, 1.478], ["O", 0.5263, 0.5685, 2.543], ["O", 0.3868, 0.9453, 3.559], ["O", 0.0786, 0.6711, 4.192], ["O", 0.6281, 0.8068, 4.679], ["O", 0.661, 0.1533, 4.91]], "relaxed_in": "r²SCAN+rVV10"}, "bulk_crystal": {"cell": {"a": 4.876, "b": 10.729, "c": 11.918, "alpha": 114.87, "beta": 91.25, "gamma": 94.7}, "sites": [["N", "2i", 0.0567, 0.3249, 0.1689], ["H", "2i", 0.0404, 0.434, 0.0613], ["H", "2i", -0.0198, 0.7441, 0.5303], ["H", "2i", -0.0377, 0.9437, 0.3633], ["H", "2i", 0.0629, 0.2178, 0.2776], ["H", "2i", 0.2041, 0.9229, 0.4381], ["H", "2i", 0.2489, 0.7059, 0.4274], ["H", "2i", 0.2883, 0.1544, 0.1134], ["H", "2i", 0.3964, 0.2796, 0.0586], ["H", "2i", 0.4176, 0.4339, 0.6103], ["Cd", "2i", 0.4382, 0.8751, 0.2179], ["C", "2i", 0.0461, 0.1433, 0.9535], ["C", "2i", 0.0173, 0.6957, 0.7313], ["C", "2i", 0.0292, 0.5725, 0.8555], ["C", "2i", 0.185, 0.6062, 0.6484], ["C", "2i", 0.2176, 0.2244, 0.0764], ["C", "2i", 0.204, 0.4842, 0.7771], ["C", "2i", 0.1996, 0.7285, 0.5225], ["C", "2i", 0.2817, 0.5013, 0.6732], ["C", "2i", 0.313, 0.3735, 0.8076], ["C", "2i", 0.37, 0.86, 0.6099], ["O", "2i", 0.1116, 0.8856, 0.3551], ["O", "2i", 0.1669, 0.0646, 0.8635], ["O", "2i", 0.2058, 0.838, 0.0455], ["O", "2i", 0.2444, 0.3646, 0.9037], ["O", "2i", 0.2597, 0.6118, 0.5427], ["O", "2i", 0.32, 0.9673, 0.5954], ["O", "2i", 0.4731, 0.2979, 0.7311], ["O", "2i", 0.4592, 0.1396, 0.3112]], "relaxed_in": "r²SCAN+rVV10", "starting_structure": "a measured one from the Crystallography Open Database"}}, "ground_state": {"method": "r²SCAN+rVV10", "program": "dft", "energy_above_hull_meV_per_atom": 205, "magnetic_order": "none"}, "notes_on_the_results": {"notes": ["As the free layer relaxes it breaks or forms bonds (Cd–O goes from 3.88 to 2.40 Å), so it's no longer the crystal's layer. The state of the free layer is in doubt, since its cell was still changing at our limit on its steps. So the relaxed layer's figures are unreliable, and none is given as a value. Its structure is given as its runs left it.", "The layer changes its shape when it's freed, with atoms moving by up to 1.0 Å.", "The layer's gap comes out indirect, with its valence top at k = (0, 0.5) and its conduction bottom at k = (0.5, −0.5), but by under 0.1 eV, too little for the method to settle.", "In HSE06, by the DFT code, at the same positions and without spin–orbit coupling, the layer's gap is 4.15 eV, direct or nearly so. The crystal's gap in HSE06 is 4.12 eV."]}, "run_times": {"this_property": ["r²SCAN+rVV10 single point, 11 runs (58 atoms): from 14 s (45 k-points) to 18 s (15 k-points, cell with vacuum) on 16 vCPUs (AMD EPYC), summing to 2.9 min.", "r²SCAN+rVV10 relaxation in a fixed cell, 14 runs (58 atoms): from 35 s (15 k-points, cell with vacuum, 10 steps) to 73 s (15 k-points, cell with vacuum, 17 steps) on 16 vCPUs (AMD EPYC), summing to 12 min.", "r²SCAN+rVV10 single point with band energies, 2 runs (58 atoms, 15 k-points, cell with vacuum): 39 s (bands at 43 k-points) and 60 s (bands at 54 k-points) on 16 vCPUs (AMD EPYC).", "HSE06 single point with band energies, 2 runs (58 atoms, bands at 4 k-points): 30 s (12 k-points) and 48 s (6 k-points, cell with vacuum) on 32 vCPUs (AMD EPYC).", "Together these used 5.2 vCPU-hours."]}}